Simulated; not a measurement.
{"formula": "AuSn4Te5", "space_group": "I4/mmm", "property": "orbital make-up of the electronic states", "method": {"name": "r²SCAN+rVV10, with Löwdin's projections of the states", "program": "our DFT code", "known_error": "In our tests on 61 crystals, our DFT code and VASP agreed within 0.05 eV on a centre and 1 point on a share nine times in ten, but another choice of orbitals often changes a share by 10 to 60% of itself, and typically moves a centre by 0.1 eV, or by 0.3 for an early metal's d and 0.7 for a metal's p."}, "notes": ["Our DFT code projects the states on free atoms' orbitals, made orthogonal by Löwdin's method, and our own script averages over energy, so counts and shares are approximate.", "A shell's centre is the mean energy of the middle 80% of its filled states, over all its element's atoms, and its marks are the means around their 10% and 90% points. Its count includes its share of the bonds, so a formally empty shell has one too.", "Energies are from the Fermi level, and states are counted down to −12 eV, or −17 for Sn 5s, Sn 5p, Te 5s and Te 5p. A shell may have gaps between its marks, so its centre is a mean and needn't be a level. Weight in a distant band can pull a mark far out, and the centre too.", "Densities of states are of both spins, and are converged to about 5%, except beside narrow peaks and in dips. Those at the Fermi level are averaged over about 0.1 eV, so beside a steep edge they take in its tail.", "The rest of the states lies in shells that aren't named, such as most elements' outer s, or in no orbital, as between the atoms. Most metals' empty p shells aren't projected on, so their neighbours' counts and shares take in part of that weight.", "These states are calculated without spin–orbit coupling, which would split Au 5d, Sn 5p and Te 5p."], "values": {"filled_shells": {"Au 5d": {"electrons_per_atom": 9.7, "centre_eV": -3.85, "lower_mark_eV": -4.8, "upper_mark_eV": -2.5}, "Sn 5s": {"electrons_per_atom": 1.8, "centre_eV": -6.47, "lower_mark_eV": -9.9, "upper_mark_eV": -1.2}, "Sn 5p": {"electrons_per_atom": 2.0, "centre_eV": null, "lower_mark_eV": null, "upper_mark_eV": -1.1}, "Te 5s": {"electrons_per_atom": 1.8, "centre_eV": -11.59, "lower_mark_eV": -12.6, "upper_mark_eV": -7.2}, "Te 5p": {"electrons_per_atom": 4.3, "centre_eV": -3.18, "lower_mark_eV": -6.5, "upper_mark_eV": -0.9}}, "states_at_the_fermi_level_per_eV_per_atom": 0.33, "mean_states_per_eV_per_atom_in_ranges_from_the_fermi_level": {"−1.5 to 0 eV": 0.47, "−0.3 to 0 eV": 0.35, "0 to 0.3 eV": 0.28, "0 to 1.5 eV": 0.37}, "shares_at_the_fermi_level_percent": {"Te 5p": 54, "Sn 5p": 18, "Sn 5s": 12, "Au 5d": 10, "Te 5s": 3, "the rest": 3}, "states_at_the_fermi_level_per_eV_per_atom_of_its_element": {"Au 5d": 0.33, "Sn 5s": 0.1, "Sn 5p": 0.15, "Te 5s": 0.017, "Te 5p": 0.36}}, "structure": {"cell": {"a": 4.384, "c": 30.841}, "sites": [["Au", "2a", 0, 0, 0], ["Sn", "4e", 0, 0, 0.1969], ["Sn", "4e", 0, 0, 0.4021], ["Te", "2b", 0, 0, 0.5], ["Te", "4e", 0, 0, 0.0938], ["Te", "4e", 0, 0, 0.2995]], "relaxed_in": "r²SCAN+rVV10", "starting_structure": "a calculated one from the Alexandria database"}, "ground_state": {"method": "r²SCAN+rVV10", "program": "our DFT code", "energy_above_hull_meV_per_atom": 59, "magnetic_order": "none"}, "notes_on_the_results": {"notes": ["Part of Sn 5p lies far down, among the s bands, which pull its lower mark down to −11.3 eV, and can pull its centre too, which comes out at −4.12 eV, so neither is given as a value.", "Within 1.5 eV of the Fermi level the density of states, per eV and atom and averaged over about 0.1 eV, is highest (0.78) at +1.10 eV. Within 1.5 eV of the Fermi level it is lowest (0.076) at +0.50 eV."]}, "run_times": {"this_property": ["Our DFT code, r²SCAN+rVV10 single point with density of states (10 atoms, 8×8×8 k-mesh, 15×15×15 k-mesh for the density of states): 87 s on 16 vCPUs (Intel Xeon)."]}}